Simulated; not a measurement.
{"series": "Responses to fields and strains: AlN with n Ca on cation sites and n Ti on cation sites, in a cell of 48 formula units, as a film at +1% strain", "what_changes": "the number n", "about": "These values are gathered from the members' own records, and the series may have further members that aren't given here. A pair of members is compared in the methods that have both. The methods disagree on it if two put it in opposite orders, each by more than any stated margin, and it's otherwise too close to tell if one is within that margin. Signs are counted likewise. A percentage is null where the mean size is within the margin. Agreement between methods doesn't show that they're right.", "quantities": [{"quantity": "the wurtzite phase's static permittivity along c", "methods_and_checks": ["DFT, for one domain at 0 K, from structures that the learned potential PET-MAD proposed. Each functional has its own relaxations. Against measurements, the static permittivity of stress-free cells in r²SCAN+rVV10 had errors of −35 to +15% (9 values) in AlN and its alloys."], "members": [{"member": "n = 0 (Al48N48)", "r²SCAN+rVV10": 9.34, "r²SCAN": 9.35, "PBEsol": 10.02, "LDA": 9.75}, {"member": "n = 4 (Al40Ca4Ti4N48)", "r²SCAN+rVV10": 11.58, "r²SCAN": 11.62, "PBEsol": 12.5, "LDA": 12.2}, {"member": "n = 8 (Al32Ca8Ti8N48)", "r²SCAN+rVV10": 12.86, "r²SCAN": 13.09, "PBEsol": 13.82, "LDA": 13.44}], "agreement": {"margin": 0.05, "all methods": {"on_each_member's_sign": {"agree": 3, "disagree": 0}, "on_each_pair's_order": {"agree": 3, "disagree": 0}}, "r²SCAN against r²SCAN+rVV10": {"on_each_member's_sign": {"agree": 3, "disagree": 0}, "on_each_pair's_order": {"agree": 3, "disagree": 0}, "mean_difference": 0.0933, "mean_absolute_difference_as_percent_of_the_mean_size": 0.8, "mean_absolute_difference_in_changes_between_members_as_percent_of_their_mean_size": 6.3}, "PBEsol against r²SCAN+rVV10": {"on_each_member's_sign": {"agree": 3, "disagree": 0}, "on_each_pair's_order": {"agree": 3, "disagree": 0}, "mean_difference": 0.853, "mean_absolute_difference_as_percent_of_the_mean_size": 7.6, "mean_absolute_difference_in_changes_between_members_as_percent_of_their_mean_size": 8.0}, "LDA against r²SCAN+rVV10": {"on_each_member's_sign": {"agree": 3, "disagree": 0}, "on_each_pair's_order": {"agree": 3, "disagree": 0}, "mean_difference": 0.537, "mean_absolute_difference_as_percent_of_the_mean_size": 4.8, "mean_absolute_difference_in_changes_between_members_as_percent_of_their_mean_size": 6.0}}}, {"quantity": "the wurtzite phase's e33, in C/m²", "methods_and_checks": ["DFT, for one domain at 0 K, from structures that the learned potential PET-MAD proposed. Each functional has its own relaxations. Against measurements, the constants e of stress-free cells in r²SCAN+rVV10 had errors of −13 to +24% (14 values) in AlN and its alloys."], "members": [{"member": "n = 0 (Al48N48)", "r²SCAN+rVV10": 1.69, "r²SCAN": 1.65, "PBEsol": 1.78, "LDA": 1.84}, {"member": "n = 4 (Al40Ca4Ti4N48)", "r²SCAN+rVV10": 1.91, "r²SCAN": 1.86, "PBEsol": 2.04, "LDA": 2.13}, {"member": "n = 8 (Al32Ca8Ti8N48)", "r²SCAN+rVV10": 1.7, "r²SCAN": 1.59, "PBEsol": 1.85, "LDA": 1.99}], "agreement": {"margin": 0.015, "all methods": {"on_each_member's_sign": {"agree": 3, "disagree": 0}, "on_each_pair's_order": {"agree": 2, "disagree": 1}}, "r²SCAN against r²SCAN+rVV10": {"on_each_member's_sign": {"agree": 3, "disagree": 0}, "on_each_pair's_order": {"agree": 2, "disagree": 0, "too_close_to_tell": 1}, "mean_difference": -0.0667, "mean_absolute_difference_as_percent_of_the_mean_size": 3.8, "mean_absolute_difference_in_changes_between_members_as_percent_of_their_mean_size": 31.8}, "PBEsol against r²SCAN+rVV10": {"on_each_member's_sign": {"agree": 3, "disagree": 0}, "on_each_pair's_order": {"agree": 2, "disagree": 0, "too_close_to_tell": 1}, "mean_difference": 0.123, "mean_absolute_difference_as_percent_of_the_mean_size": 7.0, "mean_absolute_difference_in_changes_between_members_as_percent_of_their_mean_size": 27.3}, "LDA against r²SCAN+rVV10": {"on_each_member's_sign": {"agree": 3, "disagree": 0}, "on_each_pair's_order": {"agree": 2, "disagree": 0, "too_close_to_tell": 1}, "mean_difference": 0.22, "mean_absolute_difference_as_percent_of_the_mean_size": 12.5, "mean_absolute_difference_in_changes_between_members_as_percent_of_their_mean_size": 63.6}}}, {"quantity": "the wurtzite phase's d33 with its plane clamped, in pm/V", "methods_and_checks": ["DFT, for one domain at 0 K, from structures that the learned potential PET-MAD proposed. Each functional has its own relaxations. Against measurements, the constants d of stress-free cells in r²SCAN+rVV10 had errors of −22 to +28% (9 values) in AlN and its alloys."], "members": [{"member": "n = 0 (Al48N48)", "r²SCAN+rVV10": 4.78, "r²SCAN": 4.65, "PBEsol": 5.5, "LDA": 5.43}, {"member": "n = 4 (Al40Ca4Ti4N48)", "r²SCAN+rVV10": 7.01, "r²SCAN": 6.79, "PBEsol": 8.28, "LDA": 8.32}, {"member": "n = 8 (Al32Ca8Ti8N48)", "r²SCAN+rVV10": 7.57, "r²SCAN": 7.07, "PBEsol": 9.12, "LDA": 9.5}], "agreement": {"margin": 0.05, "all methods": {"on_each_member's_sign": {"agree": 3, "disagree": 0}, "on_each_pair's_order": {"agree": 3, "disagree": 0}}, "r²SCAN against r²SCAN+rVV10": {"on_each_member's_sign": {"agree": 3, "disagree": 0}, "on_each_pair's_order": {"agree": 3, "disagree": 0}, "mean_difference": -0.283, "mean_absolute_difference_as_percent_of_the_mean_size": 4.4, "mean_absolute_difference_in_changes_between_members_as_percent_of_their_mean_size": 13.3}, "PBEsol against r²SCAN+rVV10": {"on_each_member's_sign": {"agree": 3, "disagree": 0}, "on_each_pair's_order": {"agree": 3, "disagree": 0}, "mean_difference": 1.18, "mean_absolute_difference_as_percent_of_the_mean_size": 18.3, "mean_absolute_difference_in_changes_between_members_as_percent_of_their_mean_size": 29.7}, "LDA against r²SCAN+rVV10": {"on_each_member's_sign": {"agree": 3, "disagree": 0}, "on_each_pair's_order": {"agree": 3, "disagree": 0}, "mean_difference": 1.3, "mean_absolute_difference_as_percent_of_the_mean_size": 20.1, "mean_absolute_difference_in_changes_between_members_as_percent_of_their_mean_size": 45.9}}}, {"quantity": "the wurtzite phase's thickness coupling kt², in %", "methods_and_checks": ["DFT, for one domain at 0 K, from structures that the learned potential PET-MAD proposed. Each functional has its own relaxations. Against measurements, the coupling of stress-free cells in r²SCAN+rVV10 had errors of −4 to +94% (7 values) in AlN and its alloys."], "members": [{"member": "n = 0 (Al48N48)", "r²SCAN+rVV10": 8.9, "r²SCAN": 8.5, "PBEsol": 10.0, "LDA": 10.4}, {"member": "n = 4 (Al40Ca4Ti4N48)", "r²SCAN+rVV10": 11.6, "r²SCAN": 10.9, "PBEsol": 13.3, "LDA": 14.1}, {"member": "n = 8 (Al32Ca8Ti8N48)", "r²SCAN+rVV10": 10.1, "r²SCAN": 8.8, "PBEsol": 12.1, "LDA": 13.7}], "agreement": {"margin": 0.15, "all methods": {"on_each_member's_sign": {"agree": 3, "disagree": 0}, "on_each_pair's_order": {"agree": 3, "disagree": 0}}, "r²SCAN against r²SCAN+rVV10": {"on_each_member's_sign": {"agree": 3, "disagree": 0}, "on_each_pair's_order": {"agree": 3, "disagree": 0}, "mean_difference": -0.8, "mean_absolute_difference_as_percent_of_the_mean_size": 7.8, "mean_absolute_difference_in_changes_between_members_as_percent_of_their_mean_size": 33.3}, "PBEsol against r²SCAN+rVV10": {"on_each_member's_sign": {"agree": 3, "disagree": 0}, "on_each_pair's_order": {"agree": 3, "disagree": 0}, "mean_difference": 1.6, "mean_absolute_difference_as_percent_of_the_mean_size": 15.7, "mean_absolute_difference_in_changes_between_members_as_percent_of_their_mean_size": 33.3}, "LDA against r²SCAN+rVV10": {"on_each_member's_sign": {"agree": 3, "disagree": 0}, "on_each_pair's_order": {"agree": 3, "disagree": 0}, "mean_difference": 2.53, "mean_absolute_difference_as_percent_of_the_mean_size": 24.8, "mean_absolute_difference_in_changes_between_members_as_percent_of_their_mean_size": 77.8}}}, {"quantity": "the wurtzite phase's C33, in GPa", "methods_and_checks": ["DFT, for one domain at 0 K, from structures that the learned potential PET-MAD proposed. Each functional has its own relaxations. Against measurements, the stiffness of stress-free cells in r²SCAN+rVV10 had errors of −16 to +14% (19 values) in AlN and its alloys."], "members": [{"member": "n = 0 (Al48N48)", "r²SCAN+rVV10": 355.0, "r²SCAN": 355.0, "PBEsol": 325.0, "LDA": 340.0}, {"member": "n = 4 (Al40Ca4Ti4N48)", "r²SCAN+rVV10": 273.0, "r²SCAN": 274.0, "PBEsol": 247.0, "LDA": 256.0}, {"member": "n = 8 (Al32Ca8Ti8N48)", "r²SCAN+rVV10": 224.0, "r²SCAN": 224.0, "PBEsol": 203.0, "LDA": 209.0}], "agreement": {"margin": 1.5, "all methods": {"on_each_member's_sign": {"agree": 3, "disagree": 0}, "on_each_pair's_order": {"agree": 3, "disagree": 0}}, "r²SCAN against r²SCAN+rVV10": {"on_each_member's_sign": {"agree": 3, "disagree": 0}, "on_each_pair's_order": {"agree": 3, "disagree": 0}, "mean_difference": 0.333, "mean_absolute_difference_as_percent_of_the_mean_size": 0.1, "mean_absolute_difference_in_changes_between_members_as_percent_of_their_mean_size": 0.8}, "PBEsol against r²SCAN+rVV10": {"on_each_member's_sign": {"agree": 3, "disagree": 0}, "on_each_pair's_order": {"agree": 3, "disagree": 0}, "mean_difference": -25.7, "mean_absolute_difference_as_percent_of_the_mean_size": 9.0, "mean_absolute_difference_in_changes_between_members_as_percent_of_their_mean_size": 6.9}, "LDA against r²SCAN+rVV10": {"on_each_member's_sign": {"agree": 3, "disagree": 0}, "on_each_pair's_order": {"agree": 3, "disagree": 0}, "mean_difference": -15.7, "mean_absolute_difference_as_percent_of_the_mean_size": 5.5, "mean_absolute_difference_in_changes_between_members_as_percent_of_their_mean_size": 1.5}}}]}